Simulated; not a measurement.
{"formula": "PbBr2", "space_group": "Pnma", "property": "relaxed structure and ground state", "method": {"name": "OFR2", "program": "VASP 6.6.1", "in_general": "The crystal is relaxed with density functional theory in VASP, a plane-wave PAW code, using OFR2, a meta-GGA functional that takes the density's Laplacian in place of the orbitals' kinetic energy, with spin. DFT starts from a learned potential's guess (PET-MAD or PET-OMat) where that lies near the starting structure, and from the starting structure too where the guess goes far. A few collinear magnetic orders are tried wherever a moment survives, and the relaxation keeps the starting symmetry unless such an order lowers it. All this is at 0 K, for perfectly ordered crystals, without zero-point energy, spin–orbit coupling, a Hubbard U or long-range dispersion forces. VASP gives the energies, forces and stresses, and our own optimiser moves the atoms and the cell, with the stress corrected for the finite cutoff. In our tests 14 of 17 magnets with up to four atoms gave a result, for 4 to 38 core-hours each, and most larger ones hadn't after three hours on 16 CPUs. Its stress missed its energy's slope by enough to move the volumes of elemental H, Mn and Fe by 4 to 5%, and its forces on Zr were noisy by up to 0.08 eV/Å. Two elements that it doesn't take here converged in it to energies that seem too low by over 0.1 eV per atom, and a compound could do the same.", "caveats": ["Spin–orbit coupling, which is left out, may narrow this gap. In our tests on 186 insulators with lead, pooled over methods from PBE and r²SCAN to hybrids and G₀W₀, it took 0.3 eV off the gap in the median, and up to 1.4.", "In our tests this functional took one or more elements, which it isn't run on, to energies that seem too low by over 0.1 eV per atom. A compound could do the same."]}, "values": {"volume_Å3_per_atom": 29.86, "density_g_per_cm3": 6.8, "formation_energy_eV_per_atom": -0.97, "band_gap_eV": 3.25, "least_direct_gap_eV": 3.38, "magnetic_order": "none"}, "structure": {"cell": {"a": 7.97, "b": 4.687, "c": 9.592}, "sites": [["Pb", "4c", 0.2337, 0.25, 0.0871], ["Br", "4c", 0.0146, 0.25, 0.8401], ["Br", "4c", 0.1414, 0.25, 0.4181]], "relaxed_in": "OFR2", "starting_structure": "a measured one from the Crystallography Open Database", "before_relaxation": {"space_group": "Pnma", "cell": {"a": 8.068, "b": 4.767, "c": 9.466}, "sites": [["Pb", "4c", 0.235, 0.25, 0.087], ["Br", "4c", 0.02, 0.25, 0.83], ["Br", "4c", 0.14, 0.25, 0.43]]}}, "measured": ["Measured at an unlisted temperature: a = 8.068 Å, b = 4.767 Å and c = 9.466 Å (Wyckoff, Crystal Structures, volume 1, 1963; COD 9009196). The relaxed volume is 1.6% smaller. In the measured cell, the relaxed fractional coordinates put every atom within 0.12 Å of its measured place."], "notes_on_the_results": {"notes": ["Relaxed PbBr₂: space group Pnma, 12 atoms in the primitive cell, 29.86 Å³ per atom, 6.80 g/cm³", "Neighbours: Pb has 7 Br at 2.94 to 3.26 Å. Br1 has 3 Pb (1 at 2.94 and 2 at 3.15 Å). Br2 has 4 Pb (2 at 3.02, 1 at 3.25 and 1 at 3.26 Å).", "Formation energy: −0.970 eV per atom, from fcc Pb (space group Fm-3m) and solid Br₂ (space group Cmce).", "Magnetism: no moments survive from a start with parallel spins.", "Band gap (OFR2): 3.25 eV, indirect, from a point near k = (0, 0.33, 0) to a point near k = (0.38, 0, 0.4). The least direct gap is 3.38 eV, at a point near k = (0.37, 0, 0.4). Spin–orbit coupling, which is left out, may narrow this gap. In our tests on 186 insulators with lead, pooled over methods from PBE and r²SCAN to hybrids and G₀W₀, it took 0.3 eV off the gap in the median, and up to 1.4. Here k is in the reciprocal axes of the conventional cell."]}, "run_times": {"this_calculation": ["VASP, OFR2 single point (12 atoms, 16 k-points, spin-polarised, light settings): 4.7 min on 4 vCPUs (AMD EPYC).", "The learned potential PET-OMat, finite-difference Hessian to precondition DFT's relaxation, 2 runs (12 atoms): 8 to 14 s each on 4 vCPUs (AMD EPYC).", "VASP, OFR2 relaxation, 2 runs (12 atoms): 4.2 min (60 k-points, 3 steps) and 4.6 min (16 k-points, 5 steps) on 16 vCPUs (AMD EPYC).", "VASP, OFR2 single point with band energies (12 atoms, 45 k-points, bands at 192 k-points): 7.4 min on 16 vCPUs (AMD EPYC).", "Together these used 4.7 vCPU-hours."]}}